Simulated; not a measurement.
{"formula": "C12H10CuIN4", "space_group": "P-1", "property": "effective masses", "method": {"name": "r²SCAN+rVV10 without spin–orbit coupling or phonons, as the bare bands' conductivity masses, averaged over each edge's carriers at 300 K", "program": "The DFT code and BoltzTraP2 26.3.1"}, "notes": ["A carrier's mass is the harmonic mean over directions.", "The distance to the next band is the least at one k-point, among the states within 0.1 eV of the edge.", "A density-of-states mass gives the effective density of states at 300 K, and can lie under the conductivity mass where a band isn't parabolic.", "Spin–orbit coupling on its heavy atoms can change the masses markedly.", "Values are capped at 50 mₑ. A heavier mass is only rough, and the interpolation's noise can make it far too light.", "Coordinates of k are in the reciprocal axes of the conventional cell.", "The remaining notes are on the crystal's structure and ground state.", "r²SCAN binds monovalent Cu in halides too weakly against divalent Cu and the metal, by 0.3 to 0.5 eV for each Cu atom in our tests against measurement. So it makes the real CuCl, CuBr and CuI unstable, and halides with less Cu too stable.", "r²SCAN+rVV10 puts Cu's and Ag's filled d levels too high, so such a compound's gap is typically 0.6 to 1.1 eV too narrow, and can close."], "caution": "Some of these results are doubtful; see the notes after them.", "values": {"electron_mass_mₑ": 3.3, "electron_masses_by_direction_mₑ": {"at 16° from [1−11]": 2.4, "at 19° from [1−1−1]": 3.2, "at 19° from the normal to the bc plane": 6.3}, "electron_density_of_states_mass_mₑ": 4.3, "effective_density_of_conduction_states_at_300_K_per_cm3": 2.2e+20, "conduction_bottom_at": "near k = (−0.18, 0.06, 0.53)", "distance_to_the_next_conduction_band_eV": 0.02, "hole_mass_mₑ": "over 50", "hole_masses_by_direction_mₑ": {"at 12° from [10−1]": "over 50", "at 15° from the normal to the ac plane": "over 50", "at 14° from [1−11]": "over 50"}, "hole_density_of_states_mass_mₑ": 21, "effective_density_of_valence_states_at_300_K_per_cm3": 2.3e+21, "valence_top_at": "zone-boundary point k = (0.5, 0, −0.5)", "distance_to_the_next_valence_band_eV": 0.06}, "structure": {"cell": {"a": 7.8, "b": 9.56, "c": 9.961, "alpha": 105.58, "beta": 104.29, "gamma": 110.02}, "sites": [["Cu", "2i", 0.0863, 0.1601, 0.1528], ["C", "2i", 0.0835, 0.3485, 0.9608], ["C", "2i", 0.1437, 0.0369, 0.396], ["C", "2i", 0.1743, 0.3933, 0.8684], ["C", "2i", 0.2125, 0.9332, 0.4317], ["C", "2i", 0.2777, 0.973, 0.238], ["C", "2i", 0.2872, 0.2421, 0.9599], ["C", "2i", 0.3216, 0.6596, 0.3724], ["C", "2i", 0.3738, 0.7776, 0.3138], ["C", "2i", 0.4008, 0.5492, 0.3537], ["C", "2i", 0.4272, 0.3307, 0.7846], ["C", "2i", 0.4724, 0.447, 0.7232], ["C", "2i", 0.5007, 0.2164, 0.7643], ["N", "2i", 0.1547, 0.2542, 0.0168], ["N", "2i", 0.1836, 0.0598, 0.2743], ["N", "2i", 0.2987, 0.8937, 0.331], ["N", "2i", 0.304, 0.3244, 0.8681], ["H", "2i", 0.0297, 0.6257, 0.01], ["H", "2i", 0.0716, 0.0991, 0.4494], ["H", "2i", 0.1586, 0.4663, 0.8047], ["H", "2i", 0.2147, 0.8891, 0.5209], ["H", "2i", 0.2204, 0.6521, 0.4306], ["H", "2i", 0.3232, 0.959, 0.1433], ["H", "2i", 0.3747, 0.1794, 0.9847], ["H", "2i", 0.3581, 0.455, 0.3965], ["H", "2i", 0.4157, 0.5366, 0.7387], ["H", "2i", 0.453, 0.1187, 0.802], ["I", "2i", 0.206, 0.7897, 0.7903]], "relaxed_in": "r²SCAN+rVV10", "starting_structure": "a measured one from the Crystallography Open Database"}, "ground_state": {"method": "r²SCAN+rVV10", "program": "dft", "energy_above_hull_meV_per_atom": 216, "magnetic_order": "none"}, "notes_on_the_results": {"notes": ["Holes, whose edge lies at the zone-boundary point k = (0.5, 0, −0.5): 94 mₑ at 12° from [10−1], 340 at 15° from the normal to the ac plane and 640 at 14° from [1−11], with a harmonic mean of 200. Their density-of-states mass, with all bands and valleys, is 20.5 mₑ. At the edge's own wavevector, the next band lies 0.09 eV lower. Among the states within 0.1 eV of the edge, that vertical distance falls to about 0.06 eV.", "HSE06 puts the valence top at zone-boundary point k = (0, 0.5, 0), so the holes' masses may differ from these.", "The remaining notes are on the crystal's structure and ground state.", "Its volume ends 6% smaller than in the measured structure from which it began. The calculation leaves out thermal and zero-point expansion."], "on_the_method": {"known_error": "We have no test on crystals of molecules or on bands as narrow as its electrons' and holes', whose masses depend strongly on the functional, and whose real carriers often hop as small polarons."}}, "run_times": {"this_property": ["r²SCAN+rVV10 single point with band energies, 6 runs (56 atoms, 18 k-points): from 12 s (bands at 2 k-points) to 1.7 min (bands at 320 k-points) on 16 vCPUs (Intel Xeon), summing to 5.8 min.", "BoltzTraP2, band interpolation and Boltzmann transport (56 atoms, 8 bands, 372 irreducible k-points): 6 s on 4 vCPUs (Intel Xeon).", "Together these used 93 vCPU-minutes."]}}